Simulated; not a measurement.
{"title": "On fluorinated β-Ga₂O₃(010), with 11.6 F per nm², TiCl₄ hands one Cl to one Ga atom, and leaves with one of the surface's halogen atoms", "sort": "barrier of a ligand exchange", "process": "A model of a step in thermal atomic layer etching. Materials and reagents are varied systematically, so this pair needn't be a known or workable etch.", "equation": "F* + TiCl₄ → Cl* + TiFCl₃", "notation": "A star marks what is bound to the surface. Each gas is the one written molecule, though some would condense or form dimers, as those of Al and Ga do strongly.", "surface": "fluorinated β-Ga₂O₃(010), with 11.6 F per nm². The reacting atom is one of the top Ga atoms, chosen for its bonds to F. It starts with 3 F and 2 O as neighbours, of which no F is terminal. Only paths that hand the ligand to that atom were searched.", "series": [{"series": "On fluorides and fluorinated surfaces, TiCl₄ hands one Cl to a metal atom, and leaves with one of the surface's halogen atoms", "what_changes": "the surface", "here": "fluorinated β-Ga₂O₃(010), with 11.6 F per nm²"}, {"series": "On fluorinated β-Ga₂O₃(010), with 11.6 F per nm², a reagent hands one Cl to one Ga atom, and leaves with one of the surface's halogen atoms", "what_changes": "the reagent", "here": "TiCl₄"}, {"series": "On fluorinated β-Ga₂O₃(010), with 11.6 F per nm², MCl₄ hands one Cl to one Ga atom, and leaves with one of the surface's halogen atoms", "what_changes": "the central atom M", "here": "Ti"}, {"series": "On fluorinated β-Ga₂O₃(010), with 11.6 F per nm², TiCl₄ hands one Cl after another to one Ga atom", "what_changes": "the number that the atom has already", "here": 0}, {"series": "On fluorinated β-Ga₂O₃(010), with 11.6 F per nm², TiL₄ hands one L to one Ga atom, and leaves with one of the surface's halogen atoms", "what_changes": "the ligand L", "here": "Cl"}], "method": {"slab": "The slab was cut from the bulk crystal, with 6 planes, of which the lowest 2 are held. Some of the top layer's O were each exchanged for two F, at places that were sought with the learned potential PET-MAD and ranked in r²SCAN+rVV10. Its back has the same ending, which is held too. For this record DFT relaxed all but the 48 held atoms of the slab's 136 (Ga₄₈O₅₆F₃₂), in a periodic cell of 11.59 by 12.21 Å at 104° (1.37 nm²) that is 27.5 Å high.", "dft": "Plane-wave PAW DFT, with a cutoff of 570 eV (around which the plane waves fade out), the Γ point alone, Gaussian smearing of 0.02 eV and a dipole correction. Each gas is one molecule in a box, at the same cutoff. Structures were converged on r²SCAN+rVV10's own forces, to 0.03 eV/Å unless a doubt says otherwise, by our optimiser, in which a learned potential only chooses the next point. Each energy is then a single point with a search for lower electronic states, magnetic ones included. The values in HSE06-D3(BJ), rev-vdW-DF2, RPBE and ωB97M-V are such single points on r²SCAN+rVV10's structures, and not those methods' own minima or saddles. RPBE has no dispersion term, so can put a state that dispersion binds, as it does a large adsorbed molecule, far too high.", "search": "Paths were searched with the potential PET-MAD (PET-MAD-S 1.6, learned from r²SCAN without spin), with D3(BJ) added. From 64 choices of reacting atoms it relaxed 201 poses with the bonds half made, tried to climb from 33 of them to saddles, and drove the bonds from 20 other starts, and found 23 paths, repeats included. The choices were of these sorts: Ti goes to a terminal F that isn't bonded to that Ga atom; Ti goes to a bridging F of the same Ga atom; Ti goes to a bridging F that isn't bonded to that Ga atom. 6 of the lowest paths were then tried in the DFT run that was kept. The record gives one that runs downhill from the gas if there is one, and otherwise the lowest, preferring those without side reactions. Each saddle has a negative curvature in DFT, and was followed down on both sides. A lower path, or another reaction altogether, may exist. Any barrier between the gas and the path's start wasn't searched for in DFT. Where a path's products lie above its saddle, it was ranked mostly by their energy in the potential. The potential also searched for deeper bound states, from about 30 starts in which the ligand had already passed.", "zero_point_terms": "They are harmonic, from the vibrations of 16 atoms at and around the reacting bonds, with all the others held.", "warnings": "The optimiser's points go through the program's interface for dynamics, which can warn of a trajectory's energy whenever the search jumps to an unrelated structure. A real change of electronic state at a given structure shows against its single point, and is then listed as a doubt."}, "known_errors": ["This sort missed our check against the temperatures at which chlorosilanes begin to exchange Cl for F on fluoride powders, which tests only an order. Over 14 cases, the path's highest point over the free reagent in r²SCAN+rVV10 put 16 of 22 like pairs (73%) in the measured order, where the mark was 75% and chance gives 50%. No other reagent or sort of surface was tested. Si(CH₃)₄, which doesn't react, lay above SiCl₄ on 5 of the 5 fluorides that have both values, where the mark was 5 of 6. No single step's measured barrier was found.", "A search with twice the effort and another seed led DFT to a highest saddle or a product over 0.1 eV lower in 8 of 28 repeated cases (by up to 1.19 eV), and to another sort of outcome in 3. On bare oxides alone, it found a lower one in 4 of 7. A finer k-mesh changed 14 cases' energies by 0.003 eV on average (0.4% of their mean size), and by at most 0.01.", "Molecules and crystals passed our check of the changes between like cases, against measured or tabulated enthalpies, which include the vibrations that these energies lack. r²SCAN+rVV10's mean errors, with their shares of the enthalpies' mean size, were 0.17 eV (5%) for 19 sublimations of halides, 0.10 eV (9%) for 13 gaseous dimers and adducts, 0.31 eV (33%) for 9 gas reactions that each exchange two to four F for Cl (half of it from InF₃ alone) and 0.33 eV (35%) for 4 reactions that form gaseous acetylacetonates. In the first two groups its values mostly lie above the enthalpies. On r²SCAN+rVV10's structures the four shares were 4, 8, 50 and 52% in HSE06-D3(BJ); 11, 10, 39 and 46% in rev-vdW-DF2; 43, 42, 41 and 53% in RPBE; 4, 5, 35 and 24% in ωB97M-V.", "Energies are electronic ones, extrapolated to no smearing, with no zero-point, thermal or entropy terms and no spin–orbit coupling. They hold for this slab and coverage, and the slab's size wasn't varied for this case."], "doubts": ["Some of these results are doubtful; see the notes after them."], "reacting_bonds": {"site_and_mechanism": "Ti goes to a bridging F of the same Ga atom", "bonds_to_form": ["Cl138–Ga125", "Ti137–F129"], "bonds_to_break": ["Ti137–Cl138"], "bonds_free_to_break_or_stay": ["F129–Ga125", "F129–Ga126"]}, "outcome": "One saddle was found on the path. This path's largest rise is from the path's end to the products apart. Off this path, a larger rise is the leaving molecule's desorption (with any later settling of the surface), after the exchange, from the most strongly bound state that a separate search found.", "values": [{"quantity": "barrier", "definition": "The energy of the saddle less that of the adsorbed complex. The path itself starts 0.47 eV above the latter, and no barrier between those two was calculated.", "eV": {"r²SCAN+rVV10": 0.53, "HSE06-D3(BJ)": 0.41, "rev-vdW-DF2": 0.49, "RPBE": 0.21, "ωB97M-V": 0.54}, "agreement": "The slab's 4 methods with dispersion span 0.13 eV, or 25% of r²SCAN+rVV10's value.", "zero_point_term_to_add_eV": {"r²SCAN+rVV10": 0.01}}, {"quantity": "saddle's energy from the gas", "definition": "The energy of the saddle less that of the reactants apart. It's negative where the saddle lies below the gas's level.", "eV": {"r²SCAN+rVV10": -0.97, "HSE06-D3(BJ)": -1.06, "rev-vdW-DF2": -0.65, "RPBE": 0.27, "ωB97M-V": -0.9}, "agreement": "The slab's 4 methods with dispersion agree on the sign, and span 0.41 eV, or 42% of r²SCAN+rVV10's value. RPBE, without dispersion, has the opposite sign to r²SCAN+rVV10.", "zero_point_term_to_add_eV": {"r²SCAN+rVV10": 0.04}}, {"quantity": "reverse barrier", "definition": "The energy of the saddle less that of the path's end.", "eV": {"r²SCAN+rVV10": 0.95, "HSE06-D3(BJ)": 0.83, "rev-vdW-DF2": 0.82, "RPBE": 0.42, "ωB97M-V": 0.99}, "agreement": "The slab's 4 methods with dispersion span 0.17 eV, or 18% of r²SCAN+rVV10's value.", "zero_point_term_to_add_eV": {"r²SCAN+rVV10": 0.0}}, {"quantity": "largest rise", "definition": "Each method's own largest rise from one state to a later one, between the reactants and the products, among the path's states that it calculated. In r²SCAN+rVV10 it's from the path's end to the products apart.", "eV": {"r²SCAN+rVV10": 1.33, "HSE06-D3(BJ)": 1.22, "rev-vdW-DF2": 0.88, "RPBE": 0.27, "ωB97M-V": 1.27}, "agreement": "The slab's 4 methods with dispersion span 0.45 eV, or 34% of r²SCAN+rVV10's value.", "zero_point_term_to_add_eV": {"r²SCAN+rVV10": -0.03}}, {"quantity": "adsorption energy", "definition": "The energy of the adsorbed complex less that of the reactants apart. It's negative where the gas binds. That state is a chemically bound adduct, with Ti137–F134 formed. Only places near the reacting sites were searched.", "eV": {"r²SCAN+rVV10": -1.5, "HSE06-D3(BJ)": -1.46, "rev-vdW-DF2": -1.14, "RPBE": 0.06, "ωB97M-V": -1.44}, "agreement": "The slab's 4 methods with dispersion agree on the sign, and span 0.36 eV, or 24% of r²SCAN+rVV10's value. RPBE, without dispersion, has the opposite sign to r²SCAN+rVV10.", "zero_point_term_to_add_eV": {"r²SCAN+rVV10": 0.03}}, {"quantity": "reaction energy", "definition": "The energy of the products apart less that of the reactants apart. It's negative where the step releases energy. The surface after was relaxed from this path's end, and may not be in its lowest form.", "eV": {"r²SCAN+rVV10": -0.6, "HSE06-D3(BJ)": -0.67, "rev-vdW-DF2": -0.59, "RPBE": -0.47, "ωB97M-V": -0.63}, "agreement": "The slab's 4 methods with dispersion agree on the sign, and span 0.08 eV, or 13% of r²SCAN+rVV10's value. RPBE, without dispersion, has the same sign as r²SCAN+rVV10.", "zero_point_term_to_add_eV": {"r²SCAN+rVV10": 0.01}}, {"quantity": "reaction energy before anything leaves", "definition": "The energy of the path's end less that of the reactants apart.", "eV": {"r²SCAN+rVV10": -1.92, "HSE06-D3(BJ)": -1.89, "rev-vdW-DF2": -1.47, "RPBE": -0.15, "ωB97M-V": -1.89}, "agreement": "The slab's 4 methods with dispersion agree on the sign, and span 0.45 eV, or 23% of r²SCAN+rVV10's value. RPBE, without dispersion, has the same sign as r²SCAN+rVV10.", "zero_point_term_to_add_eV": {"r²SCAN+rVV10": 0.04}}, {"quantity": "desorption energy of what leaves", "definition": "The energy of the products apart less that of the path's end. It includes the surface's relaxation afterwards, and no barrier to it was searched for.", "eV": {"r²SCAN+rVV10": 1.33, "HSE06-D3(BJ)": 1.22, "rev-vdW-DF2": 0.88, "RPBE": -0.31, "ωB97M-V": 1.27}, "agreement": "The slab's 4 methods with dispersion agree on the sign, and span 0.45 eV, or 34% of r²SCAN+rVV10's value. RPBE, without dispersion, has the opposite sign to r²SCAN+rVV10.", "zero_point_term_to_add_eV": {"r²SCAN+rVV10": -0.03}}, {"quantity": "energy of the deepest bound state that a separate search found", "definition": "From the reactants apart. The potential proposed it, and DFT relaxed it. The way into it wasn't calculated. In it the exchange is done, and the molecule that is to leave is still adsorbed. It has the bonds Ga117–Cl140 2.69, Ga125–Cl138 2.38, Ga126–Cl138 2.33, Ga127–F129 1.95, F129–Ti137 1.88, F136–Ti137 2.06, Ti137–Cl139 2.15, Ti137–Cl140 2.24 and Ti137–Cl141 2.19 Å.", "eV": {"r²SCAN+rVV10": -2.1, "HSE06-D3(BJ)": -2.02, "rev-vdW-DF2": -1.6, "RPBE": -0.11, "ωB97M-V": -2.04}, "agreement": "The slab's 4 methods with dispersion agree on the sign, and span 0.50 eV, or 24% of r²SCAN+rVV10's value. RPBE, without dispersion, has the same sign as r²SCAN+rVV10."}, {"quantity": "rise from that state", "definition": "The energy of the leaving gas and the surface after the step, less that state's. It is the leaving molecule's desorption (with any later settling of the surface), after the exchange, from the most strongly bound state that a separate search found. It matters only if the molecule reaches that state. The other values count from the path's own states.", "eV": {"r²SCAN+rVV10": 1.5, "HSE06-D3(BJ)": 1.35, "rev-vdW-DF2": 1.0, "RPBE": -0.35, "ωB97M-V": 1.41}, "agreement": "The slab's 4 methods with dispersion span 0.50 eV, or 33% of r²SCAN+rVV10's value. RPBE, without dispersion, has the opposite sign to r²SCAN+rVV10."}], "rate_constants": {"about": "log₁₀ of rates in s⁻¹ over one saddle at one site, by harmonic transition-state theory. Each takes its method's energies, and r²SCAN+rVV10's quantum vibrations of the atoms that the zero-point terms cover, with those under 50 cm⁻¹ raised to that. The spread is that of the methods with dispersion. It isn't the whole error, since tunnelling, other paths, anharmonic motion and the other atoms' entropy are left out. None is given where a barrier is too low for the theory, or from a molecule that the method binds by under 3kT. They haven't been checked against measurements, and aren't rates of growth or etching.", "tables": [{"of": "From the adsorbed complex over the saddle. The molecule can desorb instead, so this doesn't rank gases by how readily they react. The products lie above this saddle, so the whole step can be far slower.", "rates": [{"celsius": 150, "log10_per_second": {"r²SCAN+rVV10": 6.3, "HSE06-D3(BJ)": 7.7, "rev-vdW-DF2": 6.8, "RPBE": null, "ωB97M-V": 6.1}, "spread_in_decades": 1.6}, {"celsius": 250, "log10_per_second": {"r²SCAN+rVV10": 7.5, "HSE06-D3(BJ)": 8.7, "rev-vdW-DF2": 7.9, "RPBE": null, "ωB97M-V": 7.4}, "spread_in_decades": 1.3}, {"celsius": 350, "log10_per_second": {"r²SCAN+rVV10": 8.3, "HSE06-D3(BJ)": 9.3, "rev-vdW-DF2": 8.7, "RPBE": null, "ωB97M-V": 8.2}, "spread_in_decades": 1.1}]}, {"of": "Backwards from the path's end over the saddle. The molecule can desorb instead, so this doesn't rank gases by how readily they react.", "rates": [{"celsius": 150, "log10_per_second": {"r²SCAN+rVV10": 1.3, "HSE06-D3(BJ)": 2.7, "rev-vdW-DF2": 2.9, "RPBE": null, "ωB97M-V": 0.8}, "spread_in_decades": 2.1}, {"celsius": 250, "log10_per_second": {"r²SCAN+rVV10": 3.5, "HSE06-D3(BJ)": 4.6, "rev-vdW-DF2": 4.8, "RPBE": null, "ωB97M-V": 3.1}, "spread_in_decades": 1.7}, {"celsius": 350, "log10_per_second": {"r²SCAN+rVV10": 5.0, "HSE06-D3(BJ)": 5.9, "rev-vdW-DF2": 6.0, "RPBE": null, "ωB97M-V": 4.6}, "spread_in_decades": 1.4}]}]}, "notes": ["The potential also found a route to the products apart with no saddle, whose top it puts at -0.5 eV, so the gas may be able to leave without crossing this one.", "The bond Ti137–F129 is already made at the path's start, so the reagent is chemically bound there, and any barrier to that bond's forming is unknown.", "The first search's path had its top at -0.97 eV from the reactants apart in r²SCAN+rVV10, and a saddle at which none of the step's bonds was clearly changing. So the search was repeated from another seed. That gave a path whose saddles and end reach -0.97 eV, and whose reaction energy is -0.60 eV. It may have had no saddle, or a higher start. It was less sound or not clearly better, so this record gives the first. The first's reaction energy is -0.60 eV."], "states": {"about": "All of these are r²SCAN+rVV10's, unless a key names another method. An atom's number is its place in the cell, and a bonded neighbour is any atom within about 1.3 times the sum of the covalent radii, which at a saddle can be a mere contact. Energies count from the surface before the step, with any arriving gas far away. An imaginary wavenumber is from DFT's curvature along a direction that the optimiser's model gave, so its size is a lower limit. A slab's gap and edges are those of the whole thin slab at its k-points, surface states and underside included, so they aren't the material's own. Where a molecule has no bound empty level, its LUMO is a state of its box. The dipole is the whole cell's, and is positive where its positive end is on top.", "in_order": [{"state": "the surface before the step", "is": "a minimum", "lengths_Å": {"F129–Ga125": 1.98, "F129–Ga126": 1.97}, "bonded_neighbours_Å": {"Ga125": "O102 1.85, O116 1.87, F109 1.93, F131 1.94, F129 1.98", "Ga126": "O101 1.85, O115 1.87, F110 1.93, F132 1.94, F129 1.97", "F129": "Ga126 1.97, Ga125 1.98"}, "bader_charges_e": {"Ga125": 2.11, "Ga126": 2.11, "F129": -0.74}, "gap_eV": {"r²SCAN+rVV10": 3.34, "HSE06-D3(BJ)": 4.58}, "band_edges_from_the_vacuum_eV": {"r²SCAN+rVV10": {"highest_filled": -8.92, "lowest_empty": -5.59}, "HSE06-D3(BJ)": {"highest_filled": -9.83, "lowest_empty": -5.24}}, "dipole_e_Å": 0.0}, {"state": "the arriving gas", "is": "a molecule of TiCl₄", "lengths_Å": {"Ti137–Cl138": 2.17}, "bonded_neighbours_Å": {"Ti137": "Cl138 2.17, Cl141 2.17, Cl140 2.17, Cl139 2.17", "Cl138": "Ti137 2.17"}, "bader_charges_e": {"Ti137": 2.03, "Cl138": -0.51}, "homo_lumo_gap_eV": {"r²SCAN+rVV10": 4.07, "HSE06-D3(BJ)": 5.11}}, {"state": "the adsorbed complex", "is": "a minimum off the path, the lowest that was found with the gas whole, which may lie at another site", "energy_eV": -1.5, "lengths_Å": {"Ti137–Cl138": 2.3, "Ti137–F134": 2.0, "Cl141–Ga118": 2.48}, "bonded_neighbours_Å": {"Ga118": "O116 1.86, O90 1.90, O106 1.98, F134 1.90, F122 1.96, Cl141 2.48", "F134": "Ga118 1.90, Ti137 2.00", "Ti137": "F134 2.00, Cl140 2.16, Cl139 2.18, Cl138 2.30, Cl141 2.31", "Cl138": "Ti137 2.30, Ga125 2.51", "Cl141": "Ti137 2.31, Ga118 2.48"}, "bader_charges_e": {"Ga118": 2.05, "F134": -0.74, "Ti137": 2.11, "Cl138": -0.52, "Cl141": -0.53, "sum over the atoms from the gas": 0.15}, "gap_eV": {"r²SCAN+rVV10": 3.07, "HSE06-D3(BJ)": 4.4}, "dipole_e_Å": 0.38, "other_bonds_since_the_reactants": "Ga118–Cl141 and F134–Ti137 formed"}, {"state": "the path's start", "is": "a minimum", "energy_eV": -1.03, "lengths_Å": {"Cl138–Ga125": 2.28, "Ti137–F129": 2.02, "Ti137–Cl138": 2.47, "F129–Ga125": 2.88, "F129–Ga126": 1.85}}, {"state": "the saddle", "is": "a saddle", "energy_eV": -0.97, "lengths_Å": {"Cl138–Ga125": 2.23, "Ti137–F129": 1.95, "Ti137–Cl138": 2.59, "F129–Ga125": 3.55, "F129–Ga126": 1.85}, "angles_deg": {"Ti137–Cl138–Ga125": 117, "F129–Ga125–Cl138": 52, "Cl138–Ti137–F129": 74, "Ga125–F129–Ti137": 92, "Ga126–F129–Ti137": 170}, "imaginary_wavenumber_per_cm": 28, "bonded_neighbours_Å": {"Ga125": "O116 1.82, O102 1.89, F131 2.00, F109 2.01, Cl138 2.23", "Ga126": "O115 1.81, O101 1.86, F129 1.85, F132 1.96, F110 1.97", "F129": "Ga126 1.85, Ti137 1.95", "Ti137": "F129 1.95, Cl141 2.15, Cl139 2.17, Cl140 2.18, Cl138 2.59", "Cl138": "Ga125 2.23, Ti137 2.59"}, "bader_charges_e": {"Ga125": 1.98, "Ga126": 2.1, "F129": -0.74, "Ti137": 2.1, "Cl138": -0.55}, "gap_eV": {"r²SCAN+rVV10": 3.24, "HSE06-D3(BJ)": 4.18}, "dipole_e_Å": 0.14}, {"state": "the path's end", "is": "a minimum", "energy_eV": -1.92, "lengths_Å": {"Cl138–Ga125": 2.22, "Ti137–F129": 1.89, "Ti137–Cl138": 3.97, "F129–Ga125": 4.72, "F129–Ga126": 1.99}, "bonded_neighbours_Å": {"Ga125": "O116 1.84, O102 1.87, F131 2.00, F109 2.02, Cl138 2.22", "Ga126": "O115 1.89, O101 1.90, F132 1.94, F110 1.96, F129 1.99, Cl138 2.53", "F129": "Ti137 1.89, Ga126 1.99", "Ti137": "F129 1.89, F133 2.05, Cl139 2.17, Cl140 2.19, Cl141 2.21", "Cl138": "Ga125 2.22, Ga126 2.53"}, "bader_charges_e": {"Ga125": 1.99, "Ga126": 2.08, "F129": -0.71, "Ti137": 2.17, "Cl138": -0.54}, "gap_eV": {"r²SCAN+rVV10": 3.29, "HSE06-D3(BJ)": 4.23}, "dipole_e_Å": 0.19, "other_bonds_since_the_reactants": "Ga126–Cl138 and F133–Ti137 formed"}, {"state": "the surface after the step", "is": "a minimum", "lengths_Å": {"Cl138–Ga125": 2.35}, "bonded_neighbours_Å": {"Ga125": "O116 1.85, O102 1.86, F109 1.96, F131 1.97, Cl138 2.35", "Ga126": "O115 1.85, O101 1.86, F110 1.96, F132 1.97, Cl138 2.35", "Cl138": "Ga125 2.35, Ga126 2.35"}, "bader_charges_e": {"Ga125": 2.01, "Ga126": 2.01, "Cl138": -0.52}, "gap_eV": {"r²SCAN+rVV10": 3.37, "HSE06-D3(BJ)": 4.62}, "band_edges_from_the_vacuum_eV": {"r²SCAN+rVV10": {"highest_filled": -8.89, "lowest_empty": -5.52}, "HSE06-D3(BJ)": {"highest_filled": -9.79, "lowest_empty": -5.17}}, "dipole_e_Å": 0.02, "other_bonds_since_the_reactants": "Ga126–Cl138 formed"}, {"state": "the leaving gas", "is": "a molecule of TiCl₃F", "lengths_Å": {"Ti137–F129": 1.74}, "bonded_neighbours_Å": {"F129": "Ti137 1.74", "Ti137": "F129 1.74, Cl139 2.18, Cl140 2.18, Cl141 2.18"}, "bader_charges_e": {"F129": -0.59, "Ti137": 2.13}, "homo_lumo_gap_eV": {"r²SCAN+rVV10": 4.17, "HSE06-D3(BJ)": 5.21}}]}, "structures": {"about": "Positions in Å of the reacting groups and the atoms that hold them, with the vacuum along +z. The minima and saddles are r²SCAN+rVV10's. The slab is periodic in its plane, so two bonded atoms may be printed a cell apart.", "the path's start": "O101 7.31 -0.04 13.67; O102 4.31 0.07 13.79; F109 5.74 2.03 14.86; F110 5.93 -2.11 14.80; O115 8.85 -2.20 14.88; O116 2.73 2.21 14.88; Ga125 4.08 1.09 15.39; Ga126 7.52 -1.02 15.24; F129 6.33 -0.33 16.48; F131 2.66 0.01 16.25; F132 8.89 -0.04 16.25; F133 7.63 -4.09 16.39; Ti137 5.72 -0.59 18.38; Cl138 4.65 1.48 17.56; Cl139 7.62 -1.63 18.68; Cl140 5.44 0.23 20.38; Cl141 4.24 -2.13 18.11", "the saddle": "O101 7.30 -0.05 13.72; O102 4.29 0.07 13.78; F109 5.73 2.04 14.82; F110 5.89 -2.04 14.82; O115 8.87 -2.21 14.88; O116 2.74 2.20 14.87; Ga125 4.07 1.06 15.38; Ga126 7.54 -1.05 15.27; F129 6.65 -0.86 16.88; F131 2.60 0.02 16.26; F132 8.89 -0.02 16.25; F133 7.61 -4.07 16.38; Ti137 5.68 -0.99 18.56; Cl138 4.86 1.21 17.45; Cl139 7.19 -2.36 19.29; Cl140 5.36 0.16 20.39; Cl141 3.95 -2.22 18.20", "the path's end": "O101 7.27 -0.05 13.75; O102 4.28 0.03 13.67; F109 5.65 2.19 14.71; F110 5.88 -2.09 14.86; O115 8.79 -2.18 14.88; O116 2.80 2.16 14.87; Ga125 4.14 0.97 15.28; Ga126 7.42 -1.00 15.40; F129 7.33 -1.96 17.13; F131 2.67 0.04 16.28; F132 8.83 0.00 16.29; F133 7.46 -4.25 16.28; Ti137 6.48 -3.46 17.91; Cl138 5.65 0.24 16.73; Cl139 7.55 -4.91 19.12; Cl140 5.67 -2.20 19.50; Cl141 4.57 -4.26 17.14", "the deeper bound state": "O101 7.27 -0.01 13.66; O102 4.31 0.02 13.65; F109 5.68 2.14 14.78; F110 5.89 -2.09 14.76; O115 8.75 -2.14 14.89; O116 2.83 2.15 14.84; Ga117 8.45 -3.99 14.95; Ga125 4.20 0.97 15.24; Ga126 7.40 -0.94 15.26; Ga127 13.12 -0.92 15.36; F129 12.98 -1.79 17.10; F131 2.87 0.09 16.28; F132 8.81 -0.02 16.28; F136 13.12 -4.13 16.29; Ti137 11.89 -3.22 17.67; Cl138 5.83 0.01 16.69; Cl139 12.79 -4.25 19.33; Cl140 10.20 -4.49 16.92; Cl141 10.59 -1.78 18.68"}, "notes_on_the_results": {"doubts": ["The path's start lies 0.47 eV above the adsorbed complex. No path up to it was converged, so a higher saddle may lie there.", "At the saddle none of the step's own bonds is clearly forming or breaking: each is either well beyond a bond's length or little changed by the unstable mode, in which Cl139 moves most. So it's either a very loose saddle or that of another motion on the way, such as a group's turning. Values that rest on it are this path's, and a better path may lie lower."]}, "run_times": ["search for a molecule's low forms with the learned potential OrbMol-v2, 2 runs (5 atoms): 14 to 16 s each on 8 vCPUs (AMD EPYC).", "search for the step's paths with the learned potential PET-MAD and D3(BJ), 2 runs (141 atoms): 5,547 to 6,600 s each on 16 vCPUs (AMD EPYC).", "r²SCAN+rVV10 relaxation, with the learned potential PET-MAD choosing the steps, 14 runs (136 to 141 atoms): 41 to 140 s each on 16 vCPUs (AMD EPYC, Intel Xeon).", "r²SCAN+rVV10 single point, with a search for lower electronic states, 20 runs (136 to 141 atoms): 69 to 244 s each on 16 vCPUs (AMD EPYC, Intel Xeon).", "r²SCAN+rVV10 relaxation of a molecule in the DFT code, with the learned potential PET-MAD choosing the steps, 4 runs (5 atoms): 20 to 41 s each on 8 vCPUs (AMD EPYC).", "r²SCAN+rVV10 single point of a molecule in the DFT code, with a search for lower electronic states, 6 runs (5 atoms): 30 to 47 s each on 8 vCPUs (AMD EPYC).", "r²SCAN+rVV10 search for saddles and their ends in the DFT code, with the learned potential PET-MAD choosing the steps, 2 runs (141 atoms): 1,878 to 3,610 s each on 16 vCPUs (AMD EPYC).", "rev-vdW-DF2 single point of a molecule in the DFT code, with a search for lower electronic states, 5 runs (5 atoms): 15 to 35 s each on 8 vCPUs (AMD EPYC).", "RPBE single point of a molecule in the DFT code, with a search for lower electronic states, 5 runs (5 atoms): 8 to 18 s each on 8 vCPUs (AMD EPYC).", "HSE06-D3(BJ) single point of a molecule in the DFT code, with a search for lower electronic states, 3 runs (5 atoms): 20 to 23 s each on 8 vCPUs (AMD EPYC).", "ωB97M-V single point of a molecule in the DFT code, with a search for lower electronic states, 3 runs (5 atoms): 45 to 58 s each on 8 vCPUs (AMD EPYC).", "rev-vdW-DF2 single point, with a search for lower electronic states, 4 runs (136 to 141 atoms): 44 to 227 s each on 16 vCPUs (AMD EPYC, Intel Xeon).", "RPBE single point, with a search for lower electronic states, 4 runs (136 to 141 atoms): 32 to 96 s each on 16 vCPUs (AMD EPYC, Intel Xeon).", "HSE06-D3(BJ) single point, with a search for lower electronic states, 2 runs (136 atoms): 14 to 18 s each on one H200.", "ωB97M-V single point, with a search for lower electronic states, 3 runs (136 to 141 atoms): 35 to 41 s each on one H100.", "rev-vdW-DF2 single points on 4 structures in the DFT code, with a search for lower electronic states, 2 runs (141 atoms): 194 to 336 s each on 16 vCPUs (AMD EPYC).", "RPBE single points on 4 structures in the DFT code, with a search for lower electronic states, 2 runs (141 atoms): 238 to 246 s each on 16 vCPUs (AMD EPYC).", "HSE06-D3(BJ) single points on 4 structures in the DFT code, with a search for lower electronic states (141 atoms): 66 s on one H100.", "ωB97M-V single points on 4 structures in the DFT code, with a search for lower electronic states, 2 runs (141 atoms): 164 to 197 s each on one H200.", "r²SCAN+rVV10 force constants by finite differences in the DFT code, 9 runs (136 to 141 atoms): 727 to 1,639 s each on 16 vCPUs (AMD EPYC, Intel Xeon).", "r²SCAN+rVV10 force constants by finite differences in the DFT code, 3 runs (5 atoms): 84 to 146 s each on 8 vCPUs (AMD EPYC).", "HSE06-D3(BJ) single points on 4 structures in the DFT code, with a search for lower electronic states (141 atoms): 79 s on one H200.", "search for bound states with the learned potential PET-MAD and D3(BJ) (141 atoms): 285 s on 16 vCPUs (Intel Xeon).", "HSE06-D3(BJ) single point, with a search for lower electronic states, 2 runs (136 to 141 atoms): 16 to 21 s each on one H100.", "ωB97M-V single point, with a search for lower electronic states (136 atoms): 46 s on one H200.", "search for low forms with the learned potential PET-MAD and D3(BJ) (136 atoms): 863 s on 16 vCPUs (Intel Xeon).", "r²SCAN+rVV10 relaxation of a molecule in the DFT code, with the learned potential OrbMol-v2 choosing the steps, 2 runs (5 atoms): 15 to 17 s each on 16 vCPUs (AMD EPYC).", "HSE06-D3(BJ) single point of a molecule in the DFT code, with a search for lower electronic states (5 atoms): 10 s on one H100.", "ωB97M-V single point of a molecule in the DFT code, with a search for lower electronic states, 2 runs (5 atoms): 13 to 16 s each on one H200.", "HSE06-D3(BJ) single point of a molecule in the DFT code, with a search for lower electronic states (5 atoms): 14 s on one H200."]}